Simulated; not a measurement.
{"formula": "NbS2Br2", "space_group": "P-1", "property": "phonon spectrum", "method": {"name": "harmonic phonons by finite displacements in r²SCAN+rVV10", "program": "The DFT code for the forces and phonopy 4.13 for the interpolation, with our own scripts for the force constants and sums", "known_error": "In our tests of r²SCAN on insulators without moments, the highest optical frequency at Γ, without any longitudinal shift, was typically 1.3% from the measured one (91 crystals) and the entropy at 298 K 1.2% (62), with nine in ten within about 6 and 4%, but one soft polar mode was 30% too low."}, "notes": ["The force constants are from frozen waves at 8 distinct wavevectors, on a superlattice that is at least 13 Å across.", "The LO–TO splitting is from Born charges and ε∞ found by perturbation theory with r²SCAN.", "The sums over the modes are given whether or not the crystal survives to each temperature, and leave out anharmonicity and thermal expansion.", "An instability between the calculated wavevectors could be missed, as could a weak one to a uniform strain.", "The Debye temperature is that of a Debye spectrum with the same mean frequency, and can lie far from the usual one, which rests on the sound waves.", "The dispersion's lines are in the reciprocal axes of the conventional cell, and run from Γ up to the wave that doubles the primitive cell. A point with * is interpolated, which is least sure for the lowest branches, and can make a real mode imaginary. At ζ = 0 the longitudinal modes have their shift for that direction.", "Wavevectors q are in the reciprocal axes of the conventional cell.", "The remaining notes are on the crystal's structure and ground state.", "The gap in r²SCAN+rVV10 is typically 20 to 30% too narrow, by our tests."], "structure": {"cell": {"a": 6.562, "b": 6.569, "c": 7.264, "alpha": 89.91, "beta": 67.38, "gamma": 60.47}, "sites": [["Nb", "2i", 0.1269, 0.1244, 0.4991], ["S", "2i", 0.1466, 0.9406, 0.1879], ["S", "2i", 0.2009, 0.7604, 0.6344], ["Br", "2i", 0.2446, 0.4179, 0.2647], ["Br", "2i", 0.348, 0.1792, 0.7353]], "relaxed_in": "r²SCAN+rVV10", "starting_structure": "a calculated one from the Materials Project"}, "values": {"has_imaginary_modes": false, "highest_frequency_cm-1": 595, "optical_frequencies_at_gamma_cm-1": [72, 91, 94, 117, 123, 135, 135, 140, 142, 146, 158, 166, 167, 171, 178, 198, 246, 247, 306, 306, 313, 330, 334, 351, 365, 588, 595], "frequencies_at_zone_boundary_cm-1": {"q = (0, 0, 1/2)": [21, 22, 43, 66, 86, 95, 111, 126, 134, 136, 139, 142, 149, 158, 163, 166, 171, 181, 199, 246, 247, 305, 307, 313, 331, 333, 351, 366, 590, 594], "q = (1/2, 0, 1/2)": [42, 53, 67, 89, 92, 93, 95, 116, 116, 135, 137, 151, 154, 159, 161, 173, 174, 180, 190, 244, 247, 304, 313, 313, 330, 334, 352, 363, 590, 594], "q = (1/2, 0, 0)": [42, 56, 63, 86, 91, 96, 99, 115, 122, 133, 135, 152, 156, 159, 160, 171, 173, 180, 189, 244, 250, 304, 313, 315, 328, 335, 351, 363, 588, 595], "q = (0, 1/2, 0)": [42, 54, 67, 87, 90, 95, 95, 118, 119, 134, 135, 152, 154, 157, 159, 171, 175, 180, 192, 244, 250, 304, 313, 314, 329, 336, 350, 362, 588, 595], "q = (0, 1/2, 1/2)": [43, 57, 60, 88, 90, 96, 100, 116, 119, 134, 135, 150, 156, 160, 161, 171, 172, 179, 190, 244, 247, 304, 311, 313, 329, 336, 352, 363, 589, 594], "q = (1/2, 1/2, 1/2)": [55, 56, 66, 86, 86, 107, 111, 114, 118, 133, 136, 142, 143, 156, 161, 168, 176, 184, 187, 246, 251, 305, 310, 315, 328, 335, 347, 365, 590, 594], "q = (1/2, 1/2, 0)": [56, 57, 65, 84, 86, 104, 107, 111, 122, 134, 139, 142, 151, 157, 160, 166, 178, 181, 186, 246, 254, 305, 309, 315, 328, 336, 346, 366, 588, 595]}, "dispersion_cm-1": {"(ζ, 0, 0)": {"ζ = 0": [0, 0, 0, 72, 91, 94, 117, 123, 135, 137, 140, 142, 146, 158, 166, 170, 171, 186, 203, 246, 247, 306, 306, 314, 330, 334, 352, 365, 588, 595], "ζ = 1/4*": [28, 33, 64, 76, 86, 96, 104, 118, 124, 135, 144, 146, 150, 159, 163, 170, 172, 184, 196, 245, 248, 305, 309, 314, 329, 334, 353, 363, 588, 595], "ζ = 1/2": [42, 56, 63, 86, 91, 96, 99, 115, 122, 133, 135, 152, 156, 159, 160, 171, 173, 180, 189, 244, 250, 304, 313, 315, 328, 335, 351, 363, 588, 595]}, "(0, ζ, 0)": {"ζ = 0": [0, 0, 0, 72, 91, 94, 117, 123, 135, 136, 142, 142, 146, 158, 166, 171, 171, 184, 203, 246, 247, 306, 306, 314, 330, 334, 353, 365, 588, 595], "ζ = 1/4*": [24, 32, 61, 78, 86, 97, 101, 119, 124, 135, 144, 146, 150, 161, 163, 169, 173, 184, 198, 245, 248, 305, 309, 314, 329, 334, 352, 363, 588, 595], "ζ = 1/2": [42, 54, 67, 87, 90, 95, 95, 118, 119, 134, 135, 152, 154, 157, 159, 171, 175, 180, 192, 244, 250, 304, 313, 314, 329, 336, 350, 362, 588, 595]}, "(0, 0, ζ)": {"ζ = 0": [0, 0, 0, 72, 91, 94, 117, 123, 135, 135, 140, 142, 146, 158, 166, 167, 171, 181, 198, 246, 247, 306, 306, 313, 330, 334, 351, 365, 589, 595], "ζ = 1/4*": [14, 15, 30, 69, 89, 94, 114, 125, 135, 136, 138, 142, 148, 158, 164, 166, 172, 181, 198, 246, 247, 305, 307, 313, 330, 333, 351, 366, 589, 594], "ζ = 1/2": [21, 22, 43, 66, 86, 95, 111, 126, 134, 136, 139, 142, 149, 158, 163, 166, 171, 181, 199, 246, 247, 305, 307, 313, 331, 333, 351, 366, 590, 594]}}, "density_of_states": {"bin_width_cm-1": 40, "percent_of_modes": [2, 10, 15, 19, 17, 0, 7, 10, 10, 3, 0, 0, 0, 0, 7]}, "mean_frequency_cm-1": 212, "mean_frequency_by_element_cm-1": {"Nb": 226, "S": 291, "Br": 126}, "debye_temperature_of_the_mean_frequency_K": 406, "widest_gap_cm-1": 222, "branch_groups": [{"branches": 19, "range_cm-1": [0, 210], "kinetic_energy_percent": {"Br": 62, "S": 22, "Nb": 15}}, {"branches": 2, "range_cm-1": [244, 254], "kinetic_energy_percent": {"S": 71, "Nb": 23}}, {"branches": 3, "range_cm-1": [304, 318], "kinetic_energy_percent": {"S": 69, "Nb": 30}}, {"branches": 2, "range_cm-1": [325, 336], "kinetic_energy_percent": {"Nb": 51, "S": 49}}, {"branches": 1, "range_cm-1": [346, 353], "kinetic_energy_percent": {"S": 73, "Nb": 27}}, {"branches": 1, "range_cm-1": [362, 366], "kinetic_energy_percent": {"S": 55, "Nb": 45}}, {"branches": 2, "range_cm-1": [588, 595], "kinetic_energy_percent": {"S": 99}}], "zero_point_energy_meV_per_atom": 39.4, "vibrational_free_energy_meV_per_atom": {"50 K": 39, "100 K": 35, "200 K": 18, "298 K": -10, "600 K": -136, "1000 K": -360}, "vibrational_entropy_J_per_K_mol_atoms": {"50 K": 3.6, "100 K": 10.7, "200 K": 22.6, "298 K": 31.1, "600 K": 47.5, "1000 K": 60.0}, "isochoric_heat_capacity_J_per_K_mol_atoms": {"50 K": 6.6, "100 K": 13.8, "200 K": 20.1, "298 K": 22.4, "600 K": 24.2, "1000 K": 24.7}, "isochoric_specific_heat_at_298_K_J_per_g_K": 0.353, "mean_on_site_force_constant_N_per_m": {"Nb": 344, "S": 209, "Br": 84}, "rms_displacement_along_one_axis_at_298_K_Å": {"Nb": 0.092, "S": 0.116, "Br": 0.113}, "rms_displacement_along_one_axis_at_0_K_Å": {"Nb": 0.036, "S": 0.053, "Br": 0.046}, "rms_displacement_by_axis_at_298_K_Å": {"Nb": {"a": 0.08, "b": 0.081, "c": 0.102}, "S": {"a": 0.106, "b": 0.107, "c": 0.121}, "Br": {"a": 0.11, "b": 0.109, "c": 0.124}}}, "ground_state": {"method": "r²SCAN+rVV10", "program": "dft", "energy_above_hull_meV_per_atom": 0, "magnetic_order": "none"}, "notes_on_the_results": {"notes": ["The optical frequencies at Γ are without the shift of the longitudinal modes, which takes none above the highest.", "The zone's boundary is listed only where a wave doubles the cell. The softest mode there has 50% of its kinetic energy on Br, 30% on Nb and 20% on S, and moves the atoms mostly along b."]}, "run_times": {"this_property": ["r²SCAN+rVV10 single point, 145 runs: from 6 s (10 atoms, 144 k-points) to 54 s (20 atoms, 72 k-points) on 16 vCPUs, summing to 38 min.", "r²SCAN DFPT permittivity and Born charges with their ground state (10 atoms, 4×4×4 k-mesh, further k-points of its own for the field's response): 17 s on 16 vCPUs (AMD EPYC).", "phonopy, phonon spectrum and thermal properties from given force constants (10 atoms): 4 s on 4 vCPUs (AMD EPYC).", "phonopy, phonon density of states from given force constants (10 atoms): 2 s on 4 vCPUs (AMD EPYC).", "phonopy, phonon dispersion from given force constants (10 atoms): 2 s on 4 vCPUs (AMD EPYC).", "Together these used 10 vCPU-hours."]}}